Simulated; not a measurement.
{"formula": "Zn3SiAs4", "space_group": "Pmn2_1", "property": "orbital make-up of the electronic states", "method": {"name": "r²SCAN, with Löwdin's projections of the states", "program": "our DFT code", "known_error": "In our tests on 61 crystals, our DFT code and VASP agreed within 0.05 eV on a centre and 1 point on a share nine times in ten, but another choice of orbitals often changes a share by 10 to 60% of itself, and typically moves a centre by 0.1 eV, or by 0.3 for an early metal's d and 0.7 for a metal's p."}, "notes": ["Our DFT code projects the states on free atoms' orbitals, made orthogonal by Löwdin's method, and our own script averages over energy, so counts and shares are approximate.", "A shell's centre is the mean energy of the middle 80% of its filled states, over all its element's atoms, and its marks are the means around their 10% and 90% points. Its count includes its share of the bonds, so a formally empty shell has one too.", "In our tests against measurement (in arXiv:1505.05245 and arXiv:2007.11150), r²SCAN put the d states of Zn and Cd 1.6 to 3.2 eV too high.", "Energies are from the Fermi level, and states are counted down to −17 eV. A shell may have gaps between its marks, so its centre is a mean and needn't be a level. Weight in a distant band can pull a mark far out, and the centre too.", "Densities of states are of both spins, and are converged to about 5%, except beside narrow peaks and in dips. Those at the Fermi level are averaged over about 0.1 eV, so beside a steep edge they take in its tail.", "The rest of the states lies in shells that aren't named, such as most elements' outer s, or in no orbital, as between the atoms. Most metals' empty p shells aren't projected on, so their neighbours' counts and shares take in part of that weight."], "structure": {"cell": {"a": 7.639, "b": 6.815, "c": 6.676}, "sites": [["Zn", "2a", 0, 0.1587, 0], ["Zn", "4b", 0.2485, 0.6628, 0.0053], ["Si", "2a", 0, 0.8336, 0.4938], ["As", "2a", 0, 0.1553, 0.3621], ["As", "2a", 0, 0.8334, 0.8487], ["As", "4b", 0.2466, 0.6699, 0.3673]], "relaxed_in": "r²SCAN", "starting_structure": "a calculated one from the Alexandria database"}, "values": {"filled_shells": {"Zn 3d": {"electrons_per_atom": 10.0, "centre_eV": -6.71, "lower_mark_eV": -6.9, "upper_mark_eV": -6.4}, "Si 3p": {"electrons_per_atom": 2.4, "centre_eV": null, "lower_mark_eV": null, "upper_mark_eV": -1.6}, "As 4s": {"electrons_per_atom": 1.7, "centre_eV": -10.5, "lower_mark_eV": -12.1, "upper_mark_eV": -4.6}, "As 4p": {"electrons_per_atom": 4.1, "centre_eV": -2.38, "lower_mark_eV": -5.9, "upper_mark_eV": -0.4}}, "states_at_the_fermi_level_per_eV_per_atom": 0.46, "mean_states_per_eV_per_atom_in_ranges_from_the_fermi_level": {"−1.5 to 0 eV": 0.61, "−0.3 to 0 eV": 0.54, "0 to 0.3 eV": 0.39, "0 to 1.5 eV": 0.17}, "shares_at_the_fermi_level_percent": {"As 4p": 87, "Zn 3d": 3, "Si 3p": 2, "As 4s": 1, "the rest": 7}, "states_at_the_fermi_level_per_eV_per_atom_of_its_element": {"Zn 3d": 0.042, "Si 3p": 0.079, "As 4s": 0.009, "As 4p": 0.8}}, "ground_state": {"method": "r²SCAN", "program": "our DFT code", "energy_above_hull_meV_per_atom": 110, "magnetic_order": "none"}, "notes_on_the_results": {"notes": ["Part of Si 3p lies far down, among the s bands, which pull its lower mark down to −11.0 eV, and can pull its centre too, which comes out at −4.82 eV, so neither is given as a value.", "Within 1.5 eV of the Fermi level the density of states, per eV and atom and averaged over about 0.1 eV, is highest (0.74) at −0.75 eV. It stays above half of that from −2.88 to +0.18 eV, which reaches beyond those 1.5 eV. Within 1.5 eV of the Fermi level it is lowest (0.000) at the upper end of that range."]}, "run_times": {"this_property": ["Our DFT code, r²SCAN single point with density of states (16 atoms, 150 k-points, 900-point k-mesh for the density of states): 2.0 min on 16 vCPUs (Intel Xeon)."]}}